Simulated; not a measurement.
{"formula": "PbSe2", "space_group": "Pa-3", "property": "point defect", "of": {"defect": "Sb on Se's site"}, "method": {"name": "r²SCAN+rVV10 supercell at one k-point, searched from several starting structures in PBEsol, corrected for its size, and set against HSE06's band edges", "program": "VASP 6.6.1, with our DFT code for the band edges and the permittivity, and pydefect 0.10.1 for the correction", "known_error": "Twenty-four acceptors' levels were 0.26 eV from measured ones on average, and mostly too deep; formation energies were 0.5 eV off for Schottky and Frenkel pairs, nearly all in halides, and a like calculation of neutral oxygen vacancies was 0.8 eV off."}, "notes": ["Charges from +1 to −3 were calculated, in a supercell of 48 atoms whose images lie 12.4 Å apart. There, at one mean-value k-point, away from Γ, VASP relaxed 16 defect structures with PBEsol, and then, with r²SCAN+rVV10, the best at each charge that the defect held. A relaxation stops, often at its first step in the second functional, once it is predicted to gain under 4 meV more in the first or 8 meV in the second, and that gain is counted. One that runs out of steps may have up to 50 meV left. The size correction (after Kumagai and Oba) uses a static permittivity of 24.", "Only the nearest neighbours are listed, so longer bonds may be left out.", "The remaining notes are on the crystal's structure and ground state.", "The ground state's two gaps alone don't show whether spin–orbit coupling has inverted the bands.", "Without spin–orbit coupling, the gap in r²SCAN+rVV10 of a compound of Pb, Bi or Po can be far wider than the real one, as it is in PbTe and Bi₂Te₃.", "With spin–orbit coupling a gap in r²SCAN+rVV10 is usually too narrow, unless the bands are inverted, so it needn't be nearer the real one than the gap without."], "caution": "Some of these results are doubtful; see the notes after them.", "structure": {"cell": {"a": 7.179}, "sites": [["Pb", "4a", 0, 0, 0], ["Se", "8c", 0.4048, 0.4048, 0.4048]], "relaxed_in": "r²SCAN+rVV10", "starting_structure": "a calculated one from the Open Quantum Materials Database"}, "values": {"stable_charges": null, "transition_levels": null, "formation_energy_with_fermi_level_at_valence_band_top_eV": null, "formation_energy_with_fermi_level_in_mid_gap_eV": null}, "ground_state": {"method": "r²SCAN+rVV10", "program": "our DFT code", "energy_above_hull_meV_per_atom": 67, "magnetic_order": "none"}, "notes_on_the_results": {"notes": ["The band edges are HSE06's, by our DFT code, 0.9 eV apart. Aligned by the mean electrostatic potential, HSE06's valence-band top lies 0.11 eV below r²SCAN+rVV10's, and its conduction-band bottom 0.26 eV above r²SCAN+rVV10's, whose gap is 0.54 eV with the supercell's settings. These values leave out spin–orbit coupling, which narrows the ground state's gap by 0.44 eV. Unless it is said below, a deep level stays put while those edges move, so its depth changes by that edge's shift.", "The defect's levels aren't settled, since at a charge of −3 the whole cell rearranged. Started from the same rearrangement, the perfect supercell gains nothing that matters in PBEsol, so the rearrangement is the defect's own, and reaches too far for this cell.", "The study goes on without counting those runs of the defect, so none of the numbers below is settled. As the Fermi level rises through the gap, the defect's charge goes from 0 to −1, then −2, then −3. (0/−1) is shallow: no deeper state of its hole was found, and a hydrogen-like model with a calculated band mass of 0.27 free-electron masses binds it by under 0.01 eV. (−1/−2) is shallow: no deeper state of its hole was found, and a hydrogen-like model with a calculated band mass of 0.27 free-electron masses binds it by roughly 0.025 eV. (−2/−3) is shallow: no deeper state of its hole was found, and a hydrogen-like model with a calculated band mass of 0.27 free-electron masses binds it by roughly 0.055 eV.", "At a charge of −3, it has 2 Se at 2.62 to 2.66 Å and 1 Pb at 3.09 Å, where Se had 1 Se at 2.37 Å and 1 Pb at 3.06 Å, and lies 0.6 Å off the site, and 2 Se atoms have moved 1.1 to 1.3 Å towards the defect's site.", "Formation energy, not settled: −0.69 eV with the Fermi level in mid-gap (0.60 eV at the valence-band top and −2.07 eV at the conduction-band bottom), under the conditions of growth that favour the defect most, with chemical potentials, counted from the elements at 0 K, of −0.73 eV for Sb and 0.00 eV for Se, in equilibrium with elemental Se and solid SbSe₂ (structure by analogy). Where the energy is below zero, the defect would form until it had moved the Fermi level. These energies put the crystal 67 meV per atom above its competing phases of other formulas, so it is taken as level with them, which narrows the chemical potentials' range or fixes them.", "At a charge of −3 at least one starting structure didn't settle, or rearranged the whole cell, and is left out.", "These further numbers aren't settled. Another state at a charge of −3 isn't counted, since the whole cell rearranged. If it is counted, then by r²SCAN+rVV10's own states, at −1 and −3, the charge is −3 throughout the gap. The formation energy in mid-gap is then −1.00 eV, under the conditions of growth that favour the defect most.", "The remaining notes are on the crystal's structure and ground state.", "Another structure of this formula, one from the Materials Project in space group I4/mcm, lies 37 meV per atom below the crystal."]}, "run_times": {"this_property": ["Our DFT code, r²SCAN single point, 2 runs (12 atoms): 8 s (32 k-points) and 10 s (108 k-points) on 4 vCPUs (AMD EPYC).", "Our DFT code, r²SCAN single point with band energies, 3 runs (12 atoms, 54 k-points): from 10 s (bands at 7 k-points) to 17 s (bands at 36 k-points) on 4 vCPUs (AMD EPYC), summing to 40 s.", "Our DFT code, HSE06 single point with band energies (12 atoms, 54 k-points, bands at 2 k-points): 82 s on 16 vCPUs (AMD EPYC).", "Our DFT code, r²SCAN single point with band energies (12 atoms, 54 k-points, bands at 4 k-points): 8 s on 4 vCPUs (AMD EPYC).", "Our DFT code, r²SCAN DFPT Γ-point phonons, permittivity and Born charges with their ground state (12 atoms, 54 k-points, 6×6×6 k-mesh for the density and further k-points of its own for the field's response): 64 s on 16 vCPUs (AMD EPYC).", "pydefect, finite-size charge corrections, 17 runs: 2 to 3 s each on 4 vCPUs, summing to 44 s.", "Its runs, timed or not, include those on the perfect crystal, and any on an element, but not those behind its hull of competing phases."]}}